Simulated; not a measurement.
{"formula": "Fe3Ga", "space_group": "Fm-3m", "property": "the elastic constants, and the bulk, shear and Young's moduli", "method": {"name": "small strains, starting from the crystal as relaxed in revPBE", "program": "our DFT code", "run_in": "revPBE", "as_run": ["Our DFT code strained the relaxed crystal, in revPBE."], "by_quantity": ["elastic constant C₁₁, elastic constant C₁₂, elastic constant C₁₃, elastic constant C₃₃, elastic constant C₄₄, elastic constant C₆₆: revPBE; from a calculation that gave no moduli"], "in_general": "The cell is strained slightly along each independent direction, its atoms are relaxed, and the elastic constants are read from the stresses, in the ground state's own method and magnetic order. The moduli are Hill's means for a dense polycrystal at 0 K. They say how a perfect crystal gives at first, and nothing of when it yields or breaks. Our DFT code, VASP or ABINIT gives the forces and stresses, and our own scripts fit the constants to them. Outside our DFT code they also relax the atoms, and they correct VASP's stress for its cutoff.", "caveats": ["Fe–Ga crystals of this composition are usually body-centred cubic, and only partly ordered. This is their fully ordered form, in Fm-3m, with the same cubic axes."]}, "notes": ["Our DFT code strained the relaxed crystal, in revPBE."], "structure": {"cell": {"a": 5.813}, "sites": [["Fe", "4a", 0, 0, 0], ["Fe", "8c", 0.25, 0.25, 0.25], ["Ga", "4b", 0.5, 0.5, 0.5]], "relaxed_in": "revPBE", "starting_structure": "a calculated one from the Materials Project"}, "values": {"bulk_modulus_in_GPa": null, "shear_modulus_in_GPa": null, "Young's_modulus_in_GPa": null}, "notes_on_the_results": {"notes": ["Elastic constants in GPa (atoms relaxed under strains of about 2%): C₁₁ = 112, C₁₂ = 143, C₄₄ = 115.", "The crystal is mechanically unstable, and has no moduli: a strain in the proportions ε₁ = ε₂ = −0.5, ε₃ = 1 lowers its energy."], "on_the_method": {"caveats": ["The crystal is mechanically unstable, and has no moduli: a strain in the proportions ε₁ = ε₂ = −0.5, ε₃ = 1 lowers its energy."]}}, "run_times": {"this_calculation": ["Our DFT code, revPBE relaxation in a fixed cell for the elastic constants, 3 runs (4 atoms, 18×18×18 k-mesh, spin-polarised): from 4 s (1 step) to 55 s (3 steps) on 16 vCPUs, summing to 96 s."]}}